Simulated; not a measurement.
{"formula": "SrMgF4", "space_group": "Cmc2_1", "property": "refractive index and optical absorption", "method": {"name": "r²SCAN by independent particles, moved to HSE06's gap, without excitons, local fields, phonons or spin–orbit coupling", "program": "dft", "known_error": "In our tests on 54 crystals with direct gaps over 1.2 eV, it missed the refractive index measured below the gap by 3% on average, while Abbe numbers were about a quarter too high, and absorption near the edge was often only half the measured."}, "notes": ["The onsets rest on HSE06's gap, which is too narrow in such halides, and leave out excitons, which lower a real edge and so take back part of that error. In our tests on five, that gap lay from 1.5 eV under the measured edge of absorption to 0.3 above it.", "The remaining notes are on the crystal's structure and ground state.", "The gap of a halide in r²SCAN is typically 25 to 35% too narrow, by our tests."], "structure": {"cell": {"a": 3.943, "b": 14.401, "c": 5.61}, "sites": [["Sr", "4a", 0, 0.1578, 0], ["Mg", "4a", 0, 0.4156, 0.0533], ["F", "4a", 0, 0.0844, 0.5745], ["F", "4a", 0, 0.2983, 0.2458], ["F", "4a", 0, 0.3383, 0.7685], ["F", "4a", 0, 0.4658, 0.3891]], "relaxed_in": "r²SCAN", "starting_structure": "a measured one from the Crystallography Open Database"}, "values": {"refractive_index_at_long_wavelengths": 1.43, "electronic_permittivity": 2.05, "refractive_index_at_589_nm": 1.44, "refractive_index_at_589_nm_by_polarisation": {"along a": 1.44, "along b": 1.43, "along c": 1.44}, "birefringence_at_long_wavelengths": 0.015, "birefringence_at_589_nm": 0.015, "abbe_number": 110, "onset_of_direct_absorption_at_1_per_μm_eV": 9.21, "onset_above_band_gap_eV": 0.09, "onset_of_direct_absorption_at_10_per_μm_eV": 9.85, "direct_absorption_at_589_nm_per_μm": 0, "efficiency_of_an_ideal_solar_cell_0.5_μm_thick_by_direct_absorption_percent": 0.0}, "ground_state": {"method": "r²SCAN", "program": "dft", "energy_above_hull_meV_per_atom": 18, "magnetic_order": "none"}, "notes_on_the_results": {"notes": ["Every transition is moved up by 1.36 eV, which makes the least direct gap 9.15 eV, as in HSE06. The band gap in HSE06 is 9.12 eV, and without phonons nothing is absorbed between the two.", "The transition across r²SCAN's least direct gap, at Γ, is allowed: its Kane energy 2|p|²/m is 2.0 eV, as a mean over polarisations (0.00 along a, 5.9 along b and 0.00 along c).", "Some polarisation reaches 1 per μm at 9.16 eV, and at 9.35 eV all of them do, a spread of 0.19 eV. By axis, it is first reached at 9.35 eV along a, 9.16 eV along b and 9.31 eV along c.", "Up to 16 eV, the mean ε₂, smoothed, has a peak of 2.8 at 13.3 eV."]}, "run_times": {"this_property": ["HSE06 single point with band energies (12 atoms, 36 k-points, bands at 3 k-points): 33 s on 16 vCPUs (AMD EPYC).", "r²SCAN single point with independent-particle optics, 2 runs (12 atoms, 135 k-points): 15 s (1 k-point for the optics, 39 empty bands) and 2.6 min (53 empty bands) on 4 vCPUs (AMD EPYC).", "Together these used 20 vCPU-minutes."]}}